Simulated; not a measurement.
{"formula": "Ti8AlSn2", "space_group": "C2/m", "property": "electric field gradients and quadrupole couplings", "method": {"name": "r²SCAN", "program": "dft", "known_error": "In our tests on 74 crystals, none a known magnet or with a U, 83 quadrupole couplings lay typically 10% from the measured ones, but small ones can be far off, and in four salts with nearly degenerate d orbitals Fe's Mössbauer splittings were mostly 1.6 to 3 times too large."}, "notes": ["The gradients are for atoms at rest. Vzz is the tensor's principal value of largest size. A coupling is the size of eQVzz/h, for the isotope's tabulated quadrupole moment Q (Stone, IAEA, INDC(NDS)-0833, 2021). A site's number counts its element's sites in the structure's order.", "Spin–orbit coupling is left out, which can move the gradients at and beside Sn. In our tests it moved some heavy elements' by next to nothing, and Bi's in Bi₂Se₃ by over half.", "The gradients are those of the magnetic state, whose order, uneven filling of the orbitals or slight distortion can give a site a gradient or an asymmetry that the structure's symmetry forbids. Where it makes a site's atoms differ, the largest is given. An NQR line leaves out the hyperfine field of that order, which would split it.", "The remaining notes are on the crystal's structure and ground state.", "r²SCAN can give a metal moments that are too large, or that the real one lacks, and can choose the wrong order."], "caution": "Some of these results are doubtful; see the notes after them.", "values": {"sites": {"Ti1": {"Vzz_1e21_V_per_m2": 2.99, "asymmetry": 0.88, "isotope": "49Ti", "quadrupole_coupling_size_MHz": 17.9, "highest_NQR_line_MHz": 3.51}, "Ti2": {"Vzz_1e21_V_per_m2": 1.55, "asymmetry": 0.09, "isotope": "49Ti", "quadrupole_coupling_size_MHz": 9.25, "highest_NQR_line_MHz": 1.98}, "Ti3": {"Vzz_1e21_V_per_m2": -5.12, "asymmetry": 0.18, "isotope": "49Ti", "quadrupole_coupling_size_MHz": 30.6, "highest_NQR_line_MHz": 6.54}, "Ti4": {"Vzz_1e21_V_per_m2": -0.76, "asymmetry": 0.12, "isotope": "49Ti", "quadrupole_coupling_size_MHz": 4.53, "highest_NQR_line_MHz": 0.969}, "Al": {"Vzz_1e21_V_per_m2": 0.67, "asymmetry": 0.02, "Vzz_axis": "at 47° to its shortest bond (to Ti)", "isotope": "27Al", "quadrupole_coupling_size_MHz": 2.39, "highest_NQR_line_MHz": 0.718}, "Sn": {"Vzz_1e21_V_per_m2": 7.58, "asymmetry": 0.13}}}, "structure": {"cell": {"a": 14.525, "b": 4.191, "c": 6.97, "beta": 112.14}, "sites": [["Ti", "4i", 0.0843, 0, 0.442], ["Ti", "4i", 0.1777, 0, 0.9145], ["Ti", "4i", 0.3625, 0, 0.8115], ["Ti", "4i", 0.4581, 0, 0.2392], ["Al", "2a", 0, 0, 0], ["Sn", "4i", 0.2854, 0, 0.3501]], "relaxed_in": "r²SCAN", "starting_structure": "a calculated one from the Alexandria database"}, "ground_state": {"method": "r²SCAN", "program": "dft", "energy_above_hull_meV_per_atom": 64, "magnetic_order": "antiferromagnetic"}, "notes_on_the_results": {"notes": ["By Löwdin's projections, Al's p orbital along the axis of Vzz holds 0.91 electrons, and the two across it 0.95 each on average. These counts move charge from anions to cations, so they compare only between sites with like neighbours, and to about 0.03 electron. In our tests an imbalance of under 0.2 electron followed the gradient poorly.", "At Ti1, Ti2, Ti3, Ti4 and Sn, a coarser mesh of k-points may change the gradient by up to a quarter, or by 0.04 × 10²¹ V/m² where it is small.", "Where the asymmetry is near 1, Vzz's sign and axis say little."]}, "run_times": {"this_property": ["r²SCAN single point with electric field gradients, 2 runs (22 atoms, spin-polarised): 2.0 min (240 k-points) and 4.5 min (525 k-points) on 16 vCPUs (AMD EPYC).", "r²SCAN single point (22 atoms, 288 k-points, spin-polarised): 3.1 min on 16 vCPUs (AMD EPYC).", "Together these used 2.6 vCPU-hours."]}}